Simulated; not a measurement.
{"formula": "Ni(BF4)F", "space_group": "C2/c", "property": "surface energy and band edges", "of": {"face": "(1 0 0)", "termination": "F, with NiBF3 at 1.13 Å beneath it as cut"}, "method": {"name": "r²SCAN+U (U = 2.4 eV on Ni) on a slab, with HSE06 for the band edges that are marked so", "program": "dft", "known_error": "Magnets with a gap are untested, and on ten faces of other crystals ionisation energies were on average 0.8 eV too low in r²SCAN and 0.4 eV off in HSE06, and up to 1.7 and 1.1 too low. No slab in those tests had a U."}, "notes": ["The slab was started in the crystal's magnetic order, and no other was tried at the face.", "The band edges are the crystal's own, and leave out the face's states in the gap.", "The moments are sizes, for each element's outermost atoms, however deep those lie. Each is within a sphere whose radius is about 0.4 of its atom's shortest bond, so a change in that bond at the face changes the value by that alone.", "The cut breaks 7.9 Ni–F (2.07 Å) bonds per nm², for the two new faces together.", "With a U, the d or f electrons at a face may have several states, and no other was sought.", "The slab is bare and stoichiometric. A learned potential (PET-OMat) chose its cut and starting positions, from which r²SCAN+U relaxed it, with its middle held. A reconstruction may have been missed.", "The remaining notes are on the crystal's structure and ground state.", "In our tests on five chlorides and bromides, the gap in r²SCAN with a U was up to 1.5 eV too narrow. We have tested no fluoride, whose gap may be several eV too narrow.", "r²SCAN+U can choose the wrong magnetic order, or give one to a crystal that really has none."], "structure": {"cell": {"a": 7.348, "b": 7.046, "c": 7.194, "beta": 119.56}, "sites": [["Ni", "4a", 0, 0, 0], ["B", "4e", 0, 0.3945, 0.25], ["F", "4e", 0, 0.9109, 0.25], ["F", "8f", 0.0101, 0.2806, 0.4151], ["F", "8f", 0.177, 0.4895, 0.8315]], "relaxed_in": "r²SCAN+U (U = 2.4 eV on Ni)", "starting_structure": "a calculated one from the Alexandria database", "slab": {"atoms": 84, "thickness_A": 19.2, "surface_cell": {"a": 7.19, "b": 7.05, "gamma": 90.0}}}, "values": {"surface_energy_J_per_m2": 0.36, "ionisation_energy_eV": 8.46, "electron_affinity_eV": 3.91, "ionisation_energy_hse06_eV": 9.22, "electron_affinity_hse06_eV": 3.41, "gap_at_face_eV": 3.91, "empty_surface_states_below_conduction_bottom_eV": 0.63, "tensile_surface_stress_averaged_over_directions_N_per_m": 0.2, "outer_atoms_move_out_from_slab_middle_A": {"F": 0.03}, "moment_within_spheres_of_topmost_atoms_μB": {"Ni": 1.72}, "their_moment_within_spheres_in_the_crystal_μB": {"Ni": 1.74}}, "ground_state": {"method": "r²SCAN+U", "program": "dft", "energy_above_hull_meV_per_atom": 0, "magnetic_order": "antiferromagnetic"}, "run_times": {"this_property": ["The learned potential PET-OMat, first guess at the structure, which DFT may not use (14 atoms): 11 s on 4 vCPUs (Intel Xeon).", "The learned potential PET-OMat, screening and relaxations of candidate slabs, 3 runs (at most 96 atoms): from 75 s (1 face) to 5.8 min (12 faces) on 16 vCPUs, summing to 9.6 min.", "r²SCAN+U relaxation in a fixed cell (42 atoms, 12 k-points, spin-polarised, cell with vacuum, 6 steps): 5 s on one H100 GPU.", "r²SCAN+U relaxation in a fixed cell, 5 runs (spin-polarised, cell with vacuum): from 39 s (42 atoms, 9 k-points, 5 steps) to 1.9 min (84 atoms, 9 k-points, 6 steps) on 16 vCPUs (AMD EPYC), summing to 5.4 min.", "r²SCAN+U single point (42 atoms, 12 k-points, spin-polarised, cell with vacuum): 3 s on one H100 GPU.", "r²SCAN+U single point, 2 runs (14 atoms, spin-polarised): 17 s (63 k-points) and 22 s (72 k-points) on 4 vCPUs.", "r²SCAN+U single point, 9 runs (spin-polarised): from 10 s (14 atoms, 72 k-points) to 50 s (84 atoms, 9 k-points, cell with vacuum) on 16 vCPUs, summing to 4.1 min.", "r²SCAN+U single point with band energies, 3 runs (spin-polarised, cell with vacuum): from 73 s (70 atoms, 9 k-points, bands at 20 k-points) to 1.7 min (70 atoms, 12 k-points, bands at 29 k-points) on 16 vCPUs (AMD EPYC), summing to 4.4 min.", "r²SCAN+U single point with band energies, 2 runs (14 atoms, bands at 1 k-point, spin-polarised): 17 s (32 k-points) and 18 s (45 k-points) on 4 vCPUs (AMD EPYC).", "HSE06 single point with band energies (14 atoms, 32 k-points, bands at 1 k-point, spin-polarised): 22 s on 16 vCPUs (AMD EPYC).", "HSE06 single point, 3 runs (spin-polarised, cell with vacuum): from 83 s (42 atoms, 4 k-points) to 1.8 min (42 atoms, 6 k-points) on 16 vCPUs (AMD EPYC), summing to 5.0 min.", "Together these used 7.8 vCPU-hours and 9 s of an H100.", "These runs were for 3 cuts of its faces together."]}}